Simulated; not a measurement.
{"formula": "K2MgSnTe4", "space_group": "I-42m", "property": "lattice thermal conductivity", "of": {"temperature_K": 600}, "method": {"name": "the phonons' Boltzmann equation with three-phonon, four-phonon and isotope scattering, and wave-like tunnelling between branches, on forces from r²SCAN+rVV10", "program": "The DFT code, phono3py 4.13 and FourPhonon 1.3, with our own scripts for the force constants", "known_error": "In our tests near 300 K, some in PBEsol, crystals that were too anharmonic for this method or had imaginary modes came out at 0.3 to 4 times the measured value."}, "notes": ["The crystal is taken as perfectly ordered, and any mixing of its elements on one kind of site, as in a solid solution, would usually lower the conductivity, and greatly if their masses differ widely.", "Wavevectors q are in the reciprocal axes of the conventional cell.", "The values leave out spin–orbit coupling.", "The remaining notes are on the crystal's structure and ground state.", "The gap in r²SCAN+rVV10 is typically 20 to 30% too narrow, by our tests.", "With spin–orbit coupling a gap in r²SCAN+rVV10 is usually too narrow, so it needn't be nearer the real one than the gap without."], "caution": "Some of these results are doubtful; see the notes after them.", "structure": {"cell": {"a": 8.612, "c": 7.274}, "sites": [["K", "4c", 0, 0.5, 0], ["Mg", "2a", 0, 0, 0], ["Sn", "2b", 0, 0, 0.5], ["Te", "8i", 0.1754, 0.1754, 0.2571]], "relaxed_in": "r²SCAN+rVV10", "starting_structure": "a calculated one, made by putting other elements into a structure from the Materials Project or the Crystallography Open Database and relaxing it with the learned potential PET-OMat"}, "values": {"conductivity_W_per_m_K": null}, "ground_state": {"method": "r²SCAN+rVV10", "program": "dft", "energy_above_hull_meV_per_atom": 0, "magnetic_order": "none"}, "notes_on_the_results": {"notes": ["The conductivity isn't settled, since in displacements as large as thermal motion's at 600 K the cubic forces are 30.9% of the harmonic ones, and we trust force constants of the lattice at rest only up to 30%. Its phonons' widths are on average 5.9% of their frequencies. The fitted force constants give no imaginary phonon.", "The solution itself came to 0.63 W/(m K), as a mean over directions. That and the figures below may be far off, and count as no values. In our tests, crystals that were too anharmonic mostly came out at 0.4 to 0.9 times their measured conductivities, but CuI at 4 times. The force constants were fitted to the forces in 140 randomly displaced supercells, with Born charges found by perturbation theory with r²SCAN.", "By direction, the solution came to 0.46 W/(m K) in the plane of a and b, and 0.98 along c.", "The heat capacity is 1.22 MJ/(m³ K). In displacements as large as classical thermal motion's, the cubic forces are 31% of the harmonic ones. The strongest bonds set that figure, which says little of a loosely held atom. Over all the modes, most of which carry little heat, the phonons' widths are on average 5.9% of their frequencies, and would be 3.3% without four-phonon scattering. Four-phonon collisions make 18% of the scattering of those that carry the heat.", "Half of the heat is carried by phonons below 30 cm⁻¹, and nine tenths below 77, in a spectrum that reaches 273 and whose widest gap runs from 136 to 170. Half is carried by free paths of over 10.0 nm, in modes that hold 1.2% of the heat capacity. Half is carried by phonons that are faster than 1.6 km/s, and half by those that live longer than 5.8 ps. These medians follow whichever modes still carry the heat, so more scattering can raise them. Those figures are of the mean over directions. In the worst one, half of the heat is carried by modes that hold 0.48% of the heat capacity, and the carriers' velocities have a median component that way of 1.1 km/s, and their lifetimes a median of 7.4 ps. In the best, those are 1.2%, 1.2 km/s and 4.2 ps.", "By frequency, in steps of 20 cm⁻¹ from zero, the shares of the heat are 28, 40, 16, 6, 4 and 2%, with 4% above 120. By branch, counted from the lowest at each wavevector, the first 6 carry 20, 27, 31, 2, 3 and 1%, and the other 18 together 15%.", "These are the 8 modes with the largest shares of the heat on this mesh of 1,458 wavevectors, each with its number of equivalent wavevectors, its frequency, speed and lifetime, and their joint share: branch 3 at q = (0, 0, 1/9), ×2, 18 cm⁻¹, 3.5 km/s, 52 ps, 5.0%; branch 3 at q = (1/9, 0, 0), ×4, 12 cm⁻¹, 2.8 km/s, 33 ps, 3.2%; branch 3 at q = (1/9, 0, 1/9), ×8, 20 cm⁻¹, 3.1 km/s, 13 ps, 3.1%; branch 2 at q = (1/9, 0, 1/9), ×8, 13 cm⁻¹, 1.9 km/s, 32 ps, 2.9%; branch 2 at q = (1/9, 1/9, 1/9), ×8, 16 cm⁻¹, 1.9 km/s, 28 ps, 2.2%; branch 2 at q = (2/9, 1/9, 1/9), ×16, 20 cm⁻¹, 1.8 km/s, 14 ps, 1.6%; branch 3 at q = (1/9, 0, 2/9), ×8, 36 cm⁻¹, 3.0 km/s, 9.5 ps, 1.6%; branch 1 at q = (1/9, 0, 0), ×4, 7 cm⁻¹, 1.7 km/s, 38 ps, 1.4%. The modes nearest Γ also stand for the longer waves that the mesh misses, so their shares, and those of the lowest frequencies, depend on the mesh. The four-phonon rates are sampled at random, so the lifetime and share of a mode that is scattered mostly that way can be far off.", "It would be 23% higher without four-phonon scattering, 1% higher with one isotope of each element, and the same by relaxation times. Tunnelling between modes gives 13% of it, or 0.08 W/(m K), which is left out of the shares of the heat above. Our own correction for the longest sound waves, which phono3py's mesh samples poorly, gives 9% of the conductivity. In grains of 100 nm, whose walls scatter every phonon, it is 0.53 W/(m K), or 84% as much. That includes 0.08 W/(m K) of tunnelling, which was calculated again with the walls' scattering added to the modes' widths. Of the heat in those grains, tunnelling aside, half is carried below 35 cm⁻¹ and nine tenths below 83, and the lowest three branches carry 74%. With tunnelling, the conductivity within such a grain is 0.38 W/(m K) along a, 0.38 along b and 0.82 along c. Tunnelling isn't calculated again for the mean values without four-phonon scattering and with one isotope of each element, but is held at 0.08 W/(m K).", "By the fitted force constants, the lowest optical mode at Γ is 56 cm⁻¹, with 74% of its kinetic energy on Te and 11% on Sn; and the lowest mode of the waves that double the cell, at q = (1/2, 1/2, 0), is 34 cm⁻¹, moving the atoms mostly along c, with 74% of its kinetic energy on Te and 19% on Sn. Under 40 cm⁻¹ the fit can be off by tens of cm⁻¹, and can hide a weak instability. A mode can be low because its atoms are heavy, so these shares needn't show which atom is held most loosely.", "At 600 K its phonons are strongly damped. Heat then also shifts their frequencies, which is left out, and can change the value by a third or more.", "A separate calculation of its harmonic spectrum, by frozen waves, found no imaginary mode at its own wavevectors."]}, "run_times": {"this_property": ["Drawing of randomly displaced supercells: 1 s on 4 vCPUs (AMD EPYC).", "r²SCAN+rVV10 single point, 118 runs: from 5 s (32 atoms, 6 k-points) to 36 s (40 atoms, 9 k-points) on 16 vCPUs, summing to 35 min.", "r²SCAN+rVV10 single point, 26 runs (24 atoms): from 28 s to 77 s (both of those: 9 k-points) on 4 vCPUs (Intel Xeon), summing to 23 min.", "r²SCAN DFPT permittivity and Born charges with their ground state (8 atoms, 5×5×5 k-mesh, further k-points of its own for the field's response): 46 s on 16 vCPUs (Intel Xeon).", "phono3py and FourPhonon, phonon Boltzmann transport with three-phonon scattering and randomly sampled four-phonon processes, after a fit of force constants to given forces (8 atoms, 1,458 three-phonon q-points): 3.8 min on 16 vCPUs (Intel Xeon).", "Together these used 12 vCPU-hours."]}}